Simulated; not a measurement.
{"formula": "CuBC4N4", "space_group": "P-43m", "property": "lattice thermal conductivity", "of": {"temperature_K": 300}, "method": {"name": "the phonons' Boltzmann equation with three-phonon, four-phonon and isotope scattering, and wave-like tunnelling between branches, on forces from r²SCAN", "program": "The DFT code, phono3py 4.13 and FourPhonon 1.3, with our own scripts for the force constants", "known_error": "In our tests near 300 K, some in PBEsol, crystals that were too anharmonic for this method or had imaginary modes came out at 0.3 to 4 times the measured value."}, "notes": ["Wavevectors q are in the reciprocal axes of the conventional cell.", "The remaining notes are on the crystal's structure and ground state.", "The gap in r²SCAN is typically 20 to 30% too narrow, by our tests."], "caution": "Some of these results are doubtful; see the notes after them.", "values": {"conductivity_W_per_m_K": null}, "structure": {"cell": {"a": 5.385}, "sites": [["Cu", "1a", 0, 0, 0], ["B", "1b", 0.5, 0.5, 0.5], ["C", "4e", 0.3303, 0.3303, 0.3303], ["N", "4e", 0.2067, 0.2067, 0.2067]], "relaxed_in": "r²SCAN", "starting_structure": "a measured one from the Crystallography Open Database"}, "ground_state": {"method": "r²SCAN", "program": "dft", "energy_above_hull_meV_per_atom": 492, "magnetic_order": "none"}, "notes_on_the_results": {"notes": ["The conductivity isn't settled, since the calculation gives its phonons a mean width of 12.6% of their frequencies, which is too wide for the method, whose limit is 8%. That width may be the method's error, since the crystal has stiff bonds, with phonons up to 2308 cm⁻¹, and where such bonds swing, as in a molecular ion, this method can overstate four-phonon scattering. Without four-phonon scattering, whose calculated rates are unsure once they are so high, the mean width would be 2.6%. The fitted force constants give no imaginary phonon.", "The solution itself came to 1.87 W/(m K), as a mean over directions. That and the figures below may be far off, and count as no values. In our tests, crystals that were too anharmonic mostly came out at 0.4 to 0.9 times their measured conductivities, but CuI at 4 times. The force constants were fitted to the forces in 68 randomly displaced supercells, with Born charges found by perturbation theory with r²SCAN.", "The heat capacity is 1.75 MJ/(m³ K). In displacements as large as classical thermal motion's, the cubic forces are 16% of the harmonic ones. The strongest bonds set that figure, which says little of a loosely held atom. Over all the modes, most of which carry little heat, the phonons' widths are on average 12.6% of their frequencies, and would be 2.6% without four-phonon scattering. Four-phonon collisions make 61% of the scattering of those that carry the heat.", "Half of the heat is carried by phonons below 51 cm⁻¹, and nine tenths below 165, in a spectrum that reaches 2308 and whose widest gap runs from 964 to 2283. Half is carried by free paths of over 2.9 nm, in modes that hold 3.0% of the heat capacity. Half is carried by phonons that are faster than 2.7 km/s, and half by those that live longer than 1.3 ps. These medians follow whichever modes still carry the heat, so more scattering can raise them.", "By frequency, in steps of 20 cm⁻¹ from zero, the shares of the heat are 9, 13, 31, 7, 7, 15, 6, 1, 5 and 3%, with 4% above 200. By branch, counted from the lowest at each wavevector, the first 6 carry 13, 20, 31, 8, 8 and 7%, and the other 24 together 12%.", "These are the 8 modes with the largest shares of the heat on this mesh of 729 wavevectors, each with its number of equivalent wavevectors, its frequency, speed and lifetime, and their joint share: branch 3 at q = (1/9, 0, 0), ×6, 44 cm⁻¹, 6.2 km/s, 11 ps, 14.9%; branch 3 at q = (1/9, 1/9, 0), ×12, 62 cm⁻¹, 5.6 km/s, 2.4 ps, 4.5%; branch 3 at q = (4/9, 4/9, 4/9), ×8, 49 cm⁻¹, 5.3 km/s, 4.9 ps, 4.2%; branch 1 at q = (1/9, 1/9, 0), ×12, 16 cm⁻¹, 1.6 km/s, 20 ps, 3.1%; branch 2 at q = (1/9, 0, 0), ×6, 17 cm⁻¹, 2.3 km/s, 14 ps, 2.7%; branch 1 at q = (1/9, 0, 0), ×6, 17 cm⁻¹, 2.3 km/s, 14 ps, 2.7%; branch 2 at q = (1/9, 1/9, 0), ×12, 25 cm⁻¹, 2.6 km/s, 5.0 ps, 2.1%; branch 2 at q = (2/9, 2/9, 1/9), ×24, 38 cm⁻¹, 3.2 km/s, 2.1 ps, 2.0%. The modes nearest Γ also stand for the longer waves that the mesh misses, so their shares, and those of the lowest frequencies, depend on the mesh. The four-phonon rates are sampled at random, so the lifetime and share of a mode that is scattered mostly that way can be far off.", "It would be 180% higher without four-phonon scattering, the same with one isotope of each element, and 1% lower by relaxation times, which treat every collision as resisting the flow. The rise without four-phonon scattering is more than those collisions' share suggests, partly since it rests on modes with little other scattering, which are sampled coarsely. Tunnelling between modes gives 41% of it, or 0.77 W/(m K), which is left out of the shares of the heat above. Our own correction for the longest sound waves, which phono3py's mesh samples poorly, gives 7% of the conductivity. In grains of 100 nm, whose walls scatter every phonon, it is 1.72 W/(m K), or 92% as much. Of the heat in those grains, tunnelling aside, half is carried below 62 cm⁻¹ and nine tenths below 167, and the lowest three branches carry 60%. Tunnelling isn't calculated again for the mean values without four-phonon scattering, with one isotope of each element and in grains, but is held at 0.77 W/(m K).", "By the fitted force constants, the lowest optical mode at Γ is 88 cm⁻¹, with 71% of its kinetic energy on N and 29% on C; and the lowest mode of the waves that double the cell, at R, is 29 cm⁻¹, with 38% of its kinetic energy on Cu, 29% on N and 26% on C. Under 40 cm⁻¹ the fit can be off by tens of cm⁻¹, and can hide a weak instability.", "At 300 K its phonons are strongly damped. Heat then also shifts their frequencies, which is left out, and can change the value by a third or more. The widths and the four-phonon share may be too high, and the conductivity too low, since the crystal has stiff bonds, with phonons up to 2308 cm⁻¹, and where such bonds swing, as in a molecular ion, this method can overstate four-phonon scattering.", "A separate calculation of its harmonic spectrum, by frozen waves, found no imaginary mode at its own wavevectors."]}, "run_times": {"this_property": ["Drawing of randomly displaced supercells: 1 s on 4 vCPUs (AMD EPYC).", "r²SCAN single point, 64 runs: from 9 s (30 atoms, 2×2×2 k-mesh) to 23 s (50 atoms, 6 k-points) on 4 vCPUs (AMD EPYC), summing to 16 min.", "r²SCAN single point, 8 runs: from 9 s (40 atoms, 12 k-points) to 17 s (50 atoms, 9 k-points) on 16 vCPUs, summing to 93 s.", "r²SCAN DFPT permittivity and Born charges with their ground state (10 atoms, 54 k-points, further k-points of its own for the field's response): 10 s on 4 vCPUs (AMD EPYC).", "phono3py and FourPhonon, phonon Boltzmann transport with three-phonon scattering and randomly sampled four-phonon processes, after a fit of force constants to given forces (10 atoms, 729 three-phonon q-points): 55 s on 16 vCPUs (Intel Xeon).", "Together these used 1.7 vCPU-hours."]}}